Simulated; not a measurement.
{"formula": "NiAuSe2", "space_group": "P2_1/m", "property": "altermagnetism and spin splitting", "method": {"name": "r²SCAN", "program": "dft", "known_error": "Its classing of a given order agreed with a second analysis for all 137 antiferromagnets in our tests, so it is as sure as the calculated order and structure."}, "notes": ["The values leave out spin–orbit coupling.", "The remaining notes are on the crystal's structure and ground state.", "Without a U, r²SCAN can turn an insulating sulfide or selenide with moments into a metal, as r²SCAN did GaV₄S₈ in our tests, though most such metals had no gap in HSE06 either.", "r²SCAN can give a metal moments that are too large, or that the real one lacks, and can choose the wrong order."], "values": {"is_altermagnet": false, "largest_spin_moment_within_a_sphere_μB": 0.81}, "structure": {"cell": {"a": 6.207, "b": 3.582, "c": 7.655, "beta": 105.69}, "sites": [["Ni", "2e", 0.2494, 0.25, 0.0037], ["Au", "2e", 0.7847, 0.25, 0.4978], ["Se", "2e", 0.6441, 0.25, 0.1696], ["Se", "2e", 0.8628, 0.25, 0.8258]], "relaxed_in": "r²SCAN", "starting_structure": "a calculated one from the Alexandria database"}, "ground_state": {"method": "r²SCAN", "program": "dft", "energy_above_hull_meV_per_atom": 23, "magnetic_order": "antiferromagnetic"}, "notes_on_the_results": {"notes": ["In the calculated order, spins are parallel out to 7.17 Å, and opposed in all of the Ni–Ni pairs at 7.60 Å and in all at 7.65 Å. The real crystal's pattern can be another.", "It isn't an altermagnet, since a translation takes one spin's atoms to the other's, which makes the two spins' bands the same at every k-point. None of the orders that were searched is one."]}}